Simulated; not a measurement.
{"material": "amorphous Al₇₁Ge₂₁Si₈ oxide", "family": "silicate glasses and oxynitrides", "design": {"base": "Al", "second": "Si", "second_percent": 8, "third": "Ge", "third_percent": 21, "fourth": null, "fourth_percent": 0, "nitrogen": 0}, "nominal_atomic_percent": {"Al": 26.84, "Ge": 7.94, "O": 62.19, "Si": 3.02}, "method": "One cell of this glass, which learned potentials quenched from the melt and DFT then relaxed. One cell's values scatter about the glass's. Springs kept the hot anions from pairing. So fast a quench leaves more disorder than a real glass has, and the composition may really crystallise or unmix. VASP then calculated the cells in r²SCAN+rVV10 at one k-point, without spin. A cell counts as relaxed if no force is over 0.15 eV/Å. A learned potential proposes how the ions follow a strain or a field, and directions in which it slides are pinned. That can leave one cell's modulus a fifth too high. The moduli are Voigt's averages, an upper bound. Neighbours are counted within 1.32 times the cation's usual distance to its three nearest anions, and their means are over the cations. The mean bond length averages each kind of bond's median. The formation energy is from the elements' crystals and molecules, whose runs had their own cutoff and k-meshes, with no correction. The electrons' responses are plain r²SCAN's. The spectrum is of independent electrons on a finer mesh, with the empty bands raised by HSE06's shift. Tauc's line is fitted where α is 30,000 to 200,000 per cm, and no gap is given where it ends well below the cells' lowest transitions. The index is at 633 nm, from ε∞ in a finite field, with that spectrum's dispersion.", "check_against_measurements": {"summary": "Against measurements on dense films and bulk glasses of oxides and oxynitrides, this method's mean error, and its root-mean-square error in a change, were: density 1% low and 5% (45 cases); Young's modulus 18% low and 21% (29 cases); index 1% high and 3% (34 cases); dielectric constant κ 3% low and 37% (76 cases); Tauc gap 13% low and 23% (31 cases, and 1 with no value). Over amorphous materials of all sorts, they were 1% high and 2% for 50 bond lengths, and 1% high and 13% for 53 coordination numbers. No formation energy or thermal conductivity was compared.", "properties": {"density": {"bar": "met", "least_change_taken_as_resolved": "12%"}, "Young's modulus": {"bar": "missed, with an error in a change of 21% (23% among films), against a bar of 11% and 64% for predicting no change", "least_change_taken_as_resolved": "26%"}, "refractive index": {"bar": "missed, with an error in a change of 4.1% among films, against a bar of 3.5% and 19% for predicting no change", "least_change_taken_as_resolved": "7%"}, "dielectric constant κ": {"bar": "missed, with an error in a change of 37% (45% among films), against a bar of 15% and 90% for predicting no change", "least_change_taken_as_resolved": "45%"}, "Tauc gap": {"bar": "missed, with an error in a change of 23%, against a bar of 9% and 39% for predicting no change", "least_change_taken_as_resolved": "26%"}, "mean bond length": {"bar": "missed, with an error in a change of 2.7% among films, against a bar of 2% and 22% for predicting no change", "least_change_taken_as_resolved": "4%"}, "mean coordination number": {"bar": "missed, with an error in a change of 13% (15% among films), against a bar of 10% and 69% for predicting no change", "least_change_taken_as_resolved": "17%"}}}, "atoms_in_the_cell": {"Al": 26, "Ge": 8, "O": 61, "Si": 3}, "density_g_per_cm3": 3.493, "youngs_modulus_gpa": 144.609, "mean_coordination": 4.595, "mean_bond_length_angstrom": 1.794, "formation_energy_ev_per_atom": -2.814, "static_dielectric_constant": 7.742, "refractive_index": 1.692, "tauc_gap_ev": 4.98, "bulk_modulus_gpa": 112.243, "shear_modulus_gpa": 56.256, "electronic_dielectric_constant": 2.816, "hse06_gap_between_levels_at_gamma_ev": 4.845, "failures": [], "structure_from_the_learned_potential": {"cubic_cell_side_angstrom": 10.377, "positions_angstrom": {"Al": [[5.812, 0.21, 3.094], [4.424, 0.168, 0.047], [1.986, 8.897, 5.95], [6.642, 8.391, 5.352], [7.331, 1.102, 0.5], [8.609, 6.153, 6.483], [4.185, 6.78, 6.275], [3.301, 9.696, 2.872], [7.136, 9.668, 8.119], [9.819, 2.715, 9.728], [4.394, 9.606, 7.222], [1.072, 4.516, 3.136], [5.182, 3.236, 10.054], [2.874, 6.247, 8.741], [5.411, 5.816, 4.007], [2.618, 6.889, 3.736], [8.89, 1.886, 6.713], [4.704, 2.806, 7.363], [1.952, 9.03, 9.184], [8.325, 9.766, 2.898], [4.855, 7.9, 9.653], [9.755, 2.178, 2.157], [6.628, 5.936, 1.036], [9.621, 7.105, 1.838], [0.086, 6.007, 9.106], [1.234, 5.879, 6.129]], "Ge": [[4.245, 1.524, 5.0], [3.765, 5.33, 1.369], [7.651, 4.124, 8.737], [9.367, 9.234, 6.074], [1.354, 2.763, 5.194], [8.14, 8.313, 10.187], [2.031, 3.286, 8.405], [8.521, 4.857, 3.367]], "O": [[2.801, 2.171, 4.345], [1.654, 4.87, 9.161], [5.366, 9.675, 8.915], [3.883, 6.267, 10.278], [2.427, 3.09, 6.702], [1.476, 7.31, 9.075], [10.141, 5.467, 2.522], [6.441, 7.462, 0.127], [8.258, 7.851, 5.926], [0.02, 1.9, 5.852], [8.018, 8.144, 8.439], [6.846, 9.286, 3.871], [6.589, 4.494, 4.031], [8.568, 2.553, 8.327], [8.46, 8.541, 1.599], [0.735, 2.232, 8.643], [5.695, 1.569, 0.044], [8.458, 0.132, 6.958], [9.831, 0.404, 2.503], [0.832, 10.047, 10.057], [1.842, 0.057, 2.073], [0.694, 2.841, 3.29], [5.077, 3.374, 5.745], [5.885, 6.834, 5.372], [0.447, 8.929, 6.839], [10.229, 6.005, 7.261], [3.479, 8.918, 10.181], [3.765, 3.255, 8.8], [5.251, 5.908, 2.21], [0.654, 2.168, 0.798], [1.219, 4.576, 4.924], [2.653, 9.629, 7.654], [5.779, 1.875, 3.995], [0.465, 8.183, 2.556], [4.678, 10.221, 1.789], [4.468, 1.11, 6.737], [9.505, 9.493, 4.331], [4.466, 7.151, 8.091], [2.385, 5.505, 2.461], [3.796, 5.886, 4.64], [7.254, 0.589, 2.157], [7.874, 6.128, 2.259], [9.494, 7.01, 0.009], [7.507, 5.334, 7.524], [3.741, 8.449, 5.889], [3.441, 8.005, 2.809], [6.622, 4.523, 10.323], [7.674, 2.623, 5.73], [2.992, 1.18, 10.331], [4.133, 3.707, 1.038], [9.376, 4.514, 9.533], [1.738, 9.782, 4.36], [8.65, 2.21, 0.58], [7.765, 10.117, 9.833], [1.5, 7.244, 5.065], [8.508, 3.192, 2.965], [4.353, 10.336, 4.199], [2.761, 5.856, 7.007], [6.109, 9.389, 6.652], [6.082, 3.194, 8.389], [8.919, 5.436, 4.935]], "Si": [[1.562, 0.802, 0.566], [0.597, 9.704, 3.162], [6.464, 3.11, 4.874]]}}, "structure_relaxed_by_dft": {"cubic_cell_side_angstrom": 10.366, "positions_angstrom": {"Al": [[5.806, 0.212, 3.086], [4.414, 0.165, 0.048], [1.989, 8.892, 5.95], [6.631, 8.382, 5.344], [7.322, 1.109, 0.49], [8.594, 6.155, 6.481], [4.179, 6.762, 6.277], [3.289, 9.699, 2.891], [7.133, 9.659, 8.11], [9.805, 2.725, 9.717], [4.396, 9.615, 7.209], [1.062, 4.503, 3.135], [5.176, 3.235, 10.043], [2.873, 6.225, 8.739], [5.402, 5.81, 4.006], [2.612, 6.885, 3.735], [8.892, 1.881, 6.715], [4.686, 2.815, 7.354], [1.946, 9.021, 9.17], [8.315, 9.759, 2.89], [4.85, 7.886, 9.643], [9.736, 2.174, 2.153], [6.617, 5.939, 1.038], [9.608, 7.094, 1.838], [0.086, 6.003, 9.102], [1.223, 5.873, 6.126]], "Ge": [[4.258, 1.544, 4.996], [3.756, 5.309, 1.376], [7.635, 4.126, 8.727], [9.36, 9.231, 6.065], [1.359, 2.747, 5.174], [8.144, 8.307, 10.172], [2.027, 3.271, 8.402], [8.507, 4.851, 3.37]], "O": [[2.817, 2.184, 4.316], [1.643, 4.859, 9.163], [5.358, 9.658, 8.906], [3.874, 6.252, 10.275], [2.441, 3.057, 6.695], [1.479, 7.302, 9.057], [10.125, 5.454, 2.514], [6.431, 7.459, 0.125], [8.254, 7.844, 5.901], [0.028, 1.873, 5.842], [8.018, 8.134, 8.421], [6.843, 9.284, 3.87], [6.59, 4.499, 4.026], [8.556, 2.554, 8.319], [8.45, 8.528, 1.6], [0.721, 2.221, 8.628], [5.684, 1.564, 0.034], [8.448, 0.135, 6.953], [9.819, 0.404, 2.485], [0.819, 10.034, 10.042], [1.839, 0.06, 2.067], [0.685, 2.826, 3.291], [5.075, 3.353, 5.724], [5.879, 6.822, 5.372], [0.451, 8.922, 6.838], [10.214, 5.994, 7.258], [3.47, 8.904, 10.168], [3.761, 3.277, 8.797], [5.243, 5.896, 2.215], [0.655, 2.18, 0.794], [1.219, 4.567, 4.925], [2.653, 9.628, 7.646], [5.796, 1.873, 3.974], [0.464, 8.165, 2.564], [4.659, 10.221, 1.791], [4.469, 1.11, 6.735], [9.504, 9.503, 4.323], [4.464, 7.122, 8.087], [2.372, 5.497, 2.467], [3.788, 5.88, 4.637], [7.244, 0.586, 2.142], [7.865, 6.13, 2.259], [9.492, 6.998, 0.009], [7.483, 5.342, 7.515], [3.74, 8.435, 5.893], [3.44, 8.005, 2.812], [6.608, 4.525, 10.318], [7.68, 2.621, 5.728], [2.983, 1.177, 10.296], [4.137, 3.683, 1.055], [9.361, 4.518, 9.522], [1.752, 9.779, 4.352], [8.64, 2.215, 0.582], [7.755, 10.111, 9.818], [1.5, 7.241, 5.068], [8.492, 3.179, 2.971], [4.36, 10.331, 4.207], [2.751, 5.836, 7.001], [6.108, 9.38, 6.646], [6.069, 3.195, 8.375], [8.92, 5.436, 4.937]], "Si": [[1.552, 0.806, 0.56], [0.594, 9.696, 3.158], [6.48, 3.104, 4.855]]}}, "run_times": ["melt and quench on the learned potential PET-MAD-S 1.6 (with VASP's single points, to correct its pressure), 6 runs (98 to 103 atoms): 5,734 to 7,429 s each on 4 vCPUs (AMD EPYC, Intel Xeon).", "r²SCAN+rVV10 relaxation in VASP, 6 runs (98 to 103 atoms): 320 to 557 s each on 16 vCPUs (AMD EPYC, Intel Xeon).", "r²SCAN response to a field in VASP, 4 runs (98 to 103 atoms): 1,063 to 1,901 s each on 16 vCPUs (AMD EPYC).", "r²SCAN+rVV10 force constants in VASP, 4 runs (98 to 103 atoms): 776 to 1,186 s each on 16 vCPUs (AMD EPYC, Intel Xeon).", "r²SCAN+rVV10 elastic constants in VASP, 6 runs (98 to 103 atoms): 1,210 to 2,593 s each on 16 vCPUs (AMD EPYC, Intel Xeon).", "HSE06 levels in VASP, 4 runs (98 to 103 atoms): 159 to 226 s each on 16 vCPUs (AMD EPYC).", "r²SCAN optical spectrum in VASP, 4 runs (98 to 103 atoms): 566 to 707 s each on 16 vCPUs (AMD EPYC, Intel Xeon)."]}